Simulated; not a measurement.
{"formula": "PdCu2Au2", "space_group": "Cmc2_1", "property": "plasma frequency and Fermi velocity", "method": {"name": "r²SCAN", "program": "The DFT code and BoltzTraP2 26.3.1", "known_error": "In our tests on 28 metals, its plasma frequencies missed the measured ones by 13% in the median and were mostly too high, most of all in the magnets Fe and FeSn, at 1.7 and 2.6 times the measured."}, "notes": ["BoltzTraP2 interpolated the bands from 1546 irreducible k-points. The sums over the Fermi surface are at 300 K, without spin–orbit coupling. The plasma frequency is Drude's, unscreened. All electrons are taken to have one mean free path λ, which isn't calculated. Correlations that make electrons heavier are left out."], "values": {"plasma_frequency_eV": 6.12, "rms_fermi_velocity_1e5_m_per_s": 8.17, "resistivity_times_mean_free_path_1e-16_ohm_m2": 11.2, "lowest_plasma_frequency_eV": 5.87, "highest_plasma_frequency_eV": 6.55, "resistivity_times_mean_free_path_along_best_axis_1e-16_ohm_m2": 10.3, "resistivity_times_mean_free_path_along_worst_axis_1e-16_ohm_m2": 12.0}, "structure": {"cell": {"a": 4.138, "b": 13.465, "c": 5.332}, "sites": [["Pd", "4a", 0, 0.1032, 0], ["Cu", "4a", 0, 0.1074, 0.4963], ["Cu", "4a", 0, 0.3135, 0.75], ["Au", "4a", 0, 0.2929, 0.2469], ["Au", "4a", 0, 0.5023, 0.7419]], "relaxed_in": "r²SCAN", "starting_structure": "a calculated one from the Alexandria database"}, "ground_state": {"method": "r²SCAN", "program": "dft", "energy_above_hull_meV_per_atom": 64, "magnetic_order": "none"}, "notes_on_the_results": {"notes": ["The plasma frequency is 6.55 eV along c, 5.89 along b and 5.87 along a, with a root mean square of 6.12. On their own k-mesh, these sums have 0.32 states per eV and atom at the Fermi level.", "The resistivity times λ is 10.3 × 10⁻¹⁶ Ω m² along c, 11.6 along a and 12.0 along b, with a harmonic mean of 11.2."]}, "run_times": {"this_property": ["r²SCAN single point with band energies, 8 runs (10 atoms, 320 k-points): from 19 s (bands at 99 k-points) to 83 s (bands at 602 k-points) on 16 vCPUs (Intel Xeon), summing to 6.7 min.", "BoltzTraP2, band interpolation and Boltzmann transport, 4 runs (10 atoms, 4 bands): from 8 s (602 irreducible k-points) to 15 s (1,546 irreducible k-points) on 4 vCPUs (AMD EPYC), summing to 48 s.", "Together these used 1.8 vCPU-hours."]}}